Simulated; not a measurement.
{"fragment": "CH3CH(CH2)NC(CH2)N", "formula": "C5H8N2", "face": "NiSi(111)", "about": "Part of a network of reactions for the thermal atomic layer deposition of NiSi on itself. The slab was cut from the crystal at rev-vdW-DF2's lattice (a = 5.156, b = 3.364, c = 5.600 Å), and is 8.2 Å thick, with its lowest 57% of atoms held and Ni and Si outermost. In rev-vdW-DF2 it had the lowest surface energy, by only 1 to 3%, of 39 endings of 9 low-index faces that aren't polar, each in its smallest cell, at chemical potentials midway between those of the film's equilibria with its two neighbouring solids. In rev-vdW-DF2's tests of this slab with Cl, CO and an adatom, a finer k-mesh than the energies' moved an energy of adsorption by up to 0.01 eV (0.8%), a wider cell (where the site was the same) by 0.009 eV (0.7%), and more held layers by 0.03 eV (2.3%), where the percentages are of those energies' mean size.", "method": "Plane-wave PAW DFT. rev-vdW-DF2 made the structures and vibrations, from starts that learned potentials proposed, and r²SCAN+rVV10, optB88-vdW and RPBE are single points on those structures. optB88-vdW is close kin to rev-vdW-DF2, so their agreement shows little, and RPBE has no dispersion, so it binds large fragments too weakly. A star marks what is adsorbed. Each fragment is alone in its cell on a clean face, where a film that grows is crowded and rough. Energies are electronic, with no zero-point energy unless they say so. The slab is Ni42Si48, with its lowest 51 atoms held, in a cell of 1.16 nm² by 25 Å, with a dipole correction. Its k-mesh is 2×2 shifted for structures and 3×3 shifted for energies, which are extrapolated from a Gaussian smearing of 0.2 eV. Each energy had a search for lower electronic states. rev-vdW-DF2's also tested for a magnet, and the other methods have spin only where it found one. Free molecules and solids were relaxed in rev-vdW-DF2 too, in cells and meshes of their own, and each method has one cutoff for them and the slab. Atoms count as bonded within 1.22 times the sum of their covalent radii plus 0.1 Å, and hollows of different stacking aren't told apart. Wavenumbers are with the slab held still, so by the reduced mass the stretch of a bond to one of its atoms is too low, by up to about half where that atom is much the lighter.", "search": "The learned potential PET-MAD relaxed 112 starts, which were made by docking it at random sites. It then tried 96 changes to the lowest. Another learned potential relaxed 144 more starts. DFT relaxed 4 of the proposed structures.", "known_errors": ["Against 9 binding energies of H, O and small molecules on Ru, Rh and Ir, derived from measurements, the mean absolute error was 0.33 eV (29% of the mean size) in rev-vdW-DF2, 0.49 (43%) in r²SCAN+rVV10, 0.33 (29%) in optB88-vdW and 0.29 (25%) in RPBE. In rev-vdW-DF2, all of them were too strong. RPBE's error is mostly that of NH₃ and two alkanes, which it binds too weakly or not at all. In rev-vdW-DF2, 7 differences between them of over 0.2 eV (0.61 on average) were 25% off, and 100% had the right sign. So rev-vdW-DF2 missed our pass mark (0.2 eV and 25%, with differences under 50% off and 85% right in sign). Trends between faces are barely tested. No measured case had a halogen, a precursor or a large ligand, or was on Mo or a compound.", "A random 75 early fragments were searched again, about three times as hard and from another seed. In rev-vdW-DF2 that found a state over 0.1 eV lower (3% of a mean formation energy) in 6 of them, by at most 0.8 eV. The larger ones among them had had about 50 to 65 starts on PET-MAD, where later ones have 112."], "first_starts_that_became_something_else_on_PET-MAD": {"cyclo[CH(CH3)CH2N(C(CH2)(N))]*": 8, "cyclo[C(CH2)NCH(CH3)CH2N]*": 4, "cyclo[C(NCH(CH2)(CH3))CH2N]*": 4, "cyclo[C(CH2)(N)CH2CH(CH3)N]*": 2, "others": 3}, "formation_energy_eV": {"reaction": "5 CH4(g) + 2 NH3(g) → CH3CH(CH2)NC(CH2)N* + 9 H2(g)", "rev-vdW-DF2": 3.59, "r²SCAN+rVV10": 4.01, "optB88-vdW": 3.44, "RPBE": 6.14, "range": "2.70 eV, 63% of their mean size (0.57 eV without RPBE)", "signs": "agree"}, "in_rev-vdW-DF2": {"bonded": "C to 1 Si (×2); N to 1 Ni and 1 Si; N to 1 Si", "bonds_to_the_slab_Å": {"C1–Si(s)": [2.0], "N5–Si(s)": [1.74], "N5–Ni(s)": [1.94], "N6–Si(s)": [1.86], "C9–Si(s)": [1.94]}, "own_bonds_Å": {"C1–C4": 1.48, "C4–N5": 1.33, "C4–N6": 1.35, "N6–C7": 1.47, "C7–C9": 1.55, "C7–C12": 1.53}, "bader_charge_e": -2.64, "bader_charges_e": {"C1": -0.54, "C4": 0.98, "N5": -1.55, "N6": -1.37, "C7": 0.35, "C9": -0.64, "C12": 0.02}, "work_function_eV": {"clean": 4.92, "with_it": 4.22}, "d_band_centre_of_the_bonded_atoms_when_clean_eV": -2.02, "largest_move_of_a_slab_atom_Å": 0.43, "poses_and_their_eV_above_it_on_the_structures_mesh": [["C to 1 Si (×2); N to 1 Ni and 1 Si; N to 1 Si", 0.0], ["C to 1 Si (×2); N to 1 Ni and 1 Si; N to 1 Si", 0.18], ["C to 1 Si (×2); N to 1 Ni and 1 Si; N to 1 Si", 0.28], ["C to 1 Ni; N to 2 Si; N to 1 Si; C to 1 Si", 0.62]], "structure_Å": "C1 0.00 0.00 1.80; H2 0.65 0.54 2.50; H3 -0.15 -1.04 2.13; C4 -1.27 0.69 1.47; N5 -2.24 0.04 0.83; N6 -1.38 2.04 1.50; C7 -0.56 2.85 2.42; H8 -0.33 2.19 3.27; C9 0.78 3.33 1.82; H10 1.62 2.74 2.24; H11 0.98 4.38 2.11; C12 -1.41 3.99 2.98; H13 -0.84 4.53 3.75; H14 -2.33 3.60 3.43; H15 -1.69 4.71 2.19; Si(s) 0.89 -0.08 0.01; Si(s) -2.24 -1.36 -0.21; Ni(s) -3.67 0.84 -0.21; Si(s) -1.75 2.56 -0.25; Si(s) 1.09 3.22 -0.09"}, "run_times": ["a search for a fragment's poses with the learned potential PET-MAD (105 atoms): 869 s on 16 vCPUs (AMD EPYC).", "relaxations with a learned potential, and not DFT (105 atoms): 35 s on one shared H100.", "rev-vdW-DF2 relaxation of a slab, 5 runs (90 to 105 atoms): 40 to 445 s each on 16 vCPUs (AMD EPYC, Intel Xeon).", "rev-vdW-DF2 single point on a slab, with a search for lower electronic states, 3 runs (90 to 105 atoms): 27 to 593 s each on 16 vCPUs (AMD EPYC, Intel Xeon).", "r²SCAN+rVV10 single point on a slab, with a search for lower electronic states, 2 runs (90 to 105 atoms): 126 to 871 s each on 16 vCPUs (AMD EPYC, Intel Xeon).", "optB88-vdW single point on a slab, with a search for lower electronic states, 2 runs (90 to 105 atoms): 44 to 66 s each on 16 vCPUs (AMD EPYC).", "RPBE single point on a slab, with a search for lower electronic states, 2 runs (90 to 105 atoms): 29 to 38 s each on 16 vCPUs (AMD EPYC).", "rev-vdW-DF2 force constants of an adsorbate by finite differences in the DFT code, 3 runs (105 atoms): 519 to 2,030 s each on 16 vCPUs (AMD EPYC, Intel Xeon)."]}